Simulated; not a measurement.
{"formula": "Al2Po3", "space_group": "Imm2", "property": "refractive index and optical absorption", "method": {"name": "r²SCAN+rVV10 by independent particles, moved to HSE06's gap, without excitons, local fields, phonons or spin–orbit coupling", "program": "dft", "known_error": "In our test on PbTe, whose gap spin–orbit coupling nearly closes, this method falsely made it a solar cell of 28% efficiency."}, "notes": ["If p, d or f levels of Po form a band edge, spin–orbit coupling mixes them, which can shrink the spread between polarisations.", "The onsets share the error of HSE06's gap. We have no test against measurement on compounds of Po or At, and in our tests on 56 of Tl, Pb or Bi, HSE06 without spin–orbit coupling missed the measured gap by 0.5 eV on average, and was usually too wide.", "The remaining notes are on the crystal's structure and ground state.", "Nearly all the compounds of Po from which the hull is built are copies of like elements' compounds, so a missing competing phase is likelier than usual.", "The ground state's two gaps alone don't show whether spin–orbit coupling has inverted the bands.", "Without spin–orbit coupling, the gap in r²SCAN+rVV10 of a compound of Pb, Bi or Po can be far wider than the real one, as it is in PbTe and Bi₂Te₃.", "With spin–orbit coupling a gap in r²SCAN+rVV10 is usually too narrow, unless the bands are inverted, so it needn't be nearer the real one than the gap without."], "caution": "Some of these results are doubtful; see the notes after them.", "values": {"refractive_index_at_long_wavelengths": 3.1, "electronic_permittivity": 9.61, "refractive_index_at_589_nm": 3.54, "refractive_index_at_589_nm_by_polarisation": {"along a": 3.24, "along b": 3.62, "along c": 3.73}, "birefringence_at_long_wavelengths": 0.039, "birefringence_at_589_nm": 0.486, "abbe_number": null, "onset_of_direct_absorption_at_1_per_μm_eV": 1.18, "onset_above_band_gap_eV": 0.58, "onset_of_direct_absorption_at_10_per_μm_eV": 2.35, "direct_absorption_at_589_nm_per_μm": 4.4, "efficiency_of_an_ideal_solar_cell_0.5_μm_thick_by_direct_absorption_percent": 14.0}, "structure": {"cell": {"a": 4.293, "b": 12.948, "c": 6.23}, "sites": [["Al", "4d", 0, 0.1613, 0], ["Po", "2a", 0, 0, 0.2631], ["Po", "4d", 0, 0.3463, 0.2176]], "relaxed_in": "r²SCAN+rVV10", "starting_structure": "a guess, made by putting other elements into another crystal's structure, with its cell estimated from like compounds, by learned potentials and a fit to DFT's volumes"}, "ground_state": {"method": "r²SCAN+rVV10", "program": "dft", "energy_above_hull_meV_per_atom": 19, "magnetic_order": "none"}, "notes_on_the_results": {"notes": ["Spin–orbit coupling takes much of HSE06's gap, so this spectrum, which lacks it, may be far from the real one.", "Every transition is moved up by 0.21 eV, which makes the least direct gap 0.73 eV, as in HSE06. The band gap in HSE06 is 0.60 eV, and without phonons nothing is absorbed between the two.", "The transition across r²SCAN+rVV10's least direct gap, at Γ, is allowed: its Kane energy 2|p|²/m is 1.87 eV, as a mean over polarisations (5.6 along a, 0.00 along b and 0.00 along c).", "Direct absorption that is under 1 per μm, but can still matter in a thick piece, begins at the least direct gap of 0.73 eV.", "Some polarisation reaches 1 per μm at 0.78 eV, and at 1.65 eV all of them do, a spread of 0.88 eV. By axis, it is first reached at 0.78 eV along a, 1.65 eV along b and 1.52 eV along c.", "Up to 8 eV, the mean ε₂, smoothed by 0.1 eV, has a peak of 16 at 4.6 eV.", "Light of 589 nm lies above the direct gap, so the index there is the real part of a complex one, which we haven't tested and which can change fast with the wavelength. The mean index rises by 0.3776 from 656 to 486 nm, for an Abbe number of 6.7, which doesn't count, since the crystal absorbs at or near those wavelengths.", "Sunlight (AM1.5G) offers 62.2 mA/cm² above the band gap of 0.60 eV, of which a film 500 nm thick on a mirror, with no reflection at its front, absorbs 46.8 by direct transitions. With only the radiative loss of a perfect absorber with that gap, a film's efficiency would be 14.0%.", "Spin–orbit coupling, which is left out, narrows the least direct gap by 0.46 eV, and may move the onsets by as much. The absorption at 589 nm could then be much stronger. A solar cell's efficiency could be far from this one.", "Spin–orbit coupling may invert these bands, which would make this spectrum's edge false.", "The remaining notes are on the crystal's structure and ground state.", "The crystal lies 19 meV per atom above another structure of this formula, one built by analogy with a form of Al₂Te₃, in space group P2_1/c."]}, "run_times": {"this_property": ["HSE06 single point with band energies (5 atoms, 135 k-points, bands at 5 k-points): 47 s on 16 vCPUs (Intel Xeon).", "r²SCAN+rVV10 single point with independent-particle optics, 2 runs (5 atoms, 192 k-points): 17 s (1 k-point for the optics, 10 empty bands) and 2.4 min (31 empty bands, k·p interpolation between the k-points) on 4 vCPUs (AMD EPYC).", "Together these used 23 vCPU-minutes."]}}